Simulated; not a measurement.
{"material": "amorphous Co₇₀B₂₃C₇", "nominal_atomic_percent": {"B": 23.0, "C": 7.0, "Co": 70.0}, "how_its_cells_were_made": "The learned potential PET-OMat-S 1.0 cooled 4 melts of about 100 atoms (starting temperature 2300 to 2500 K) at 64 to 70 K/ps, with its pressure corrected to DFT's, to 45% of their starting temperature, and then to 300 K in a few ps. VASP, in r²SCAN at one k-point, with collinear spin from a ferromagnetic start, then relaxed each glass's atoms and volume at 0 K. So fast a quench leaves more disorder than a real glass has, and the composition may really crystallise or unmix.", "cell": "Number 2 of 4. One cell's values scatter about the glass's.", "atoms_in_the_cell": {"B": 23, "C": 7, "Co": 71}, "structure": {"method": "A learned potential's quench, relaxed in r²SCAN by VASP.", "cubic_cell_side_angstrom": 9.761, "positions_angstrom": {"B": [[6.12, 5.01, 2.06], [4.32, 1.31, 3.4], [4.25, 6.02, 7.14], [3.56, 3.32, 1.17], [2.53, 9.17, 1.92], [4.34, 7.09, 3.19], [8.19, 6.54, 6.77], [8.0, 8.38, 7.09], [8.73, 1.65, 8.07], [3.04, 1.38, 9.21], [0.88, 8.95, 2.78], [6.8, 3.71, 6.35], [9.71, 5.84, 2.83], [5.47, 0.99, 1.65], [3.51, 7.89, 8.85], [1.15, 3.53, 7.25], [7.29, 7.6, 0.44], [7.44, 0.57, 7.64], [6.65, 8.41, 3.5], [1.02, 9.4, 7.42], [1.82, 6.87, 5.22], [0.55, 9.67, 4.4], [3.15, 4.4, 4.57]], "C": [[6.2, 4.04, 9.12], [1.56, 6.21, 0.27], [8.83, 5.29, 9.03], [9.11, 3.66, 4.57], [8.56, 6.23, 3.93], [9.17, 3.25, 1.19], [6.13, 4.26, 3.48]], "Co": [[1.84, 5.55, 3.62], [9.16, 1.51, 0.35], [6.76, 9.16, 1.64], [5.28, 2.83, 2.45], [9.08, 8.97, 1.06], [0.28, 7.47, 4.12], [9.39, 3.49, 8.74], [7.38, 4.99, 7.83], [1.93, 8.88, 5.63], [0.14, 7.66, 6.74], [4.07, 0.3, 5.64], [0.93, 7.26, 1.73], [7.96, 5.09, 5.33], [4.88, 4.68, 0.54], [6.55, 9.45, 6.08], [7.98, 7.18, 2.37], [9.06, 0.18, 6.07], [8.95, 2.98, 6.42], [2.46, 0.6, 3.73], [3.47, 2.19, 7.28], [5.62, 7.03, 1.6], [0.49, 5.46, 5.93], [6.19, 0.7, 3.85], [6.97, 2.62, 8.02], [5.74, 2.0, 5.95], [1.07, 1.6, 8.19], [7.28, 5.58, 0.46], [3.37, 1.29, 1.5], [5.15, 8.2, 4.77], [6.07, 6.37, 6.35], [0.86, 5.52, 8.26], [3.33, 7.29, 1.15], [9.46, 1.78, 4.34], [4.72, 8.17, 7.16], [0.65, 1.12, 2.33], [1.52, 0.12, 0.29], [9.14, 9.45, 8.49], [9.74, 5.09, 0.88], [2.4, 4.92, 1.33], [6.2, 6.22, 3.84], [2.58, 7.89, 3.51], [7.83, 7.62, 5.06], [6.66, 8.67, 8.62], [3.8, 6.34, 5.09], [0.32, 3.63, 2.84], [2.59, 3.06, 2.97], [1.33, 7.82, 9.01], [5.24, 0.74, 7.83], [7.2, 2.93, 4.35], [1.3, 3.5, 5.03], [2.9, 9.57, 7.91], [1.62, 1.39, 5.93], [7.22, 3.23, 0.77], [7.84, 1.66, 2.41], [5.21, 4.33, 5.18], [7.99, 4.69, 2.77], [4.55, 9.32, 0.14], [8.53, 7.07, 8.71], [4.85, 2.36, 9.6], [2.8, 4.63, 6.61], [3.65, 2.5, 4.97], [4.99, 4.17, 7.67], [4.47, 9.11, 2.62], [4.19, 5.09, 2.91], [2.49, 7.09, 7.08], [5.38, 6.66, 8.94], [2.59, 3.58, 8.84], [1.39, 2.73, 0.79], [8.5, 9.43, 3.49], [6.86, 0.95, 9.75], [3.16, 5.85, 8.95]]}}, "density": {"method": "The volume that VASP's r²SCAN gave after the learned potential's quench.", "known_error": "Against 31 measured amorphous metals it was 3% high on average, and its root-mean-square error in a change was 9%.", "g_per_cm3": 8.07}}